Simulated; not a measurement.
{"formula": "CuGa3As2Te2", "space_group": "P-4m2", "property": "Pockels effect", "method": {"name": "r²SCAN perturbation theory for χ⁽²⁾, the Raman tensors and the Born charges, and r²SCAN+rVV10 finite displacements for the vibrations at Γ, in a clamped cell at 0 K and at low optical frequency", "program": "The DFT code, with our own scripts for combining those by Veithen, Gonze and Ghosez's formula", "known_error": "The error of these figures isn't known, since our tests against measurement counted no such run."}, "notes": ["Copper's filled 3d levels lie too high in r²SCAN, which often makes the gap far too narrow, so the electrons' response may be several times too large.", "The values leave out spin–orbit coupling.", "The remaining notes are on the crystal's structure and ground state.", "r²SCAN+rVV10 puts Cu's and Ag's filled d levels too high, so such a compound's gap is typically 0.6 to 1.1 eV too narrow, and can close.", "With spin–orbit coupling a gap in r²SCAN+rVV10 is usually too narrow, so it needn't be nearer the real one than the gap without."], "caution": "Some of these results are doubtful; see the notes after them.", "values": {"largest_r_pm_per_V": null, "largest_n3r_pm_per_V": null, "largest_n3r_over_the_permittivity_along_the_field_pm_per_V": null}, "structure": {"cell": {"a": 4.098, "c": 11.733}, "sites": [["Cu", "1a", 0, 0, 0], ["Ga", "1d", 0, 0, 0.5], ["Ga", "2f", 0.5, 0.5, 0.2653], ["As", "2g", 0, 0.5, 0.3822], ["Te", "2g", 0, 0.5, 0.8742]], "relaxed_in": "r²SCAN+rVV10", "starting_structure": "a calculated one, made by putting other elements into a structure from the Materials Project or the Crystallography Open Database and relaxing it with the learned potential PET-OMat"}, "ground_state": {"method": "r²SCAN+rVV10", "program": "dft", "energy_above_hull_meV_per_atom": 16, "magnetic_order": "none"}, "notes_on_the_results": {"notes": ["This run failed a check, so its figures are only in these notes, as calculated, and aren't given as values. In r²SCAN+rVV10 the least direct gap is only 0.40 eV, under our limit of 0.7 eV, below which a response of third order depends strongly on the gap, and may not be converged.", "The electrons' response keeps r²SCAN's own gap, which is about 0.4 eV on its k-mesh, though a mesh can miss the band edges. The cell is clamped, as above its acoustic resonances, so the part that a piezoelectric strain adds is left out.", "r in pm/V, with its electrons' and its ions' parts in brackets, and x, y and z along a, b and c: r₁₃ = −5.33 (−5.92, +0.59), r₅₁ = −4.69 (−5.66, +0.97), and symmetry gives the rest.", "The largest coefficient for any polarisation of the light and direction of the field is 5.70 pm/V, for light polarised at θ = 59° from z and φ = 0° from x, and a field at θ = 46° from z and φ = 0° from x. The clamped permittivity along that field is 14.0.", "Of that coefficient, taken as positive, the electrons give +6.62 pm/V and the ions −0.92. The ions' largest parts come from the vibrations at 252 cm⁻¹ (−0.34 pm/V, with its kinetic energy 52% on As and 48% on Ga), 200 cm⁻¹ (−0.25 pm/V, with 62% on Ga and 38% on Te) and 261 cm⁻¹ (−0.17 pm/V, with 53% on Ga and 47% on As).", "The electrons' refractive index n at low frequency is 3.473 for light polarised across c and 3.551 along it. A field E changes the refractive index n by −n³rE/2.", "The product n³r reaches 243 pm/V, for about the same light and field as r.", "The ratio of n³r to the clamped permittivity along the field reaches 17.3 pm/V, for about the same light and field as r."]}, "run_times": {"this_property": ["r²SCAN DFPT Raman tensors and χ⁽²⁾ with their ground state (8 atoms, 72 k-points, 1,536-point k-mesh for the density and further k-points of its own for the field's response): 28 min on 16 vCPUs (AMD EPYC).", "r²SCAN+rVV10 finite-difference Γ-point phonons with their ground state (8 atoms, 196 k-points): 79 s on 16 vCPUs (AMD EPYC).", "r²SCAN DFPT permittivity and Born charges with their ground state (8 atoms, 196 k-points, further k-points of its own for the field's response): 2.9 min on 4 vCPUs (AMD EPYC 9R45).", "Together these used 8.0 vCPU-hours."]}}